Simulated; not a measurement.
{"film": "amorphous In–Zn oxide (In:Zn = 1:5)", "defect": "one added H", "method": "Plane-wave PAW DFT in VASP 6.6.1, with the potentials In_d, Ga_d_GW, Zn, O and H, at 450 eV, in a periodic amorphous cell of about 72 metal atoms, made self-consistent at the one k-point (¼, ¼, ¼). Each run begins with a rough one in PBEsol, which in a charged cell gives a BRMIX warning, as it starts from neutral atoms. Every run is a single point at a structure that r²SCAN relaxed in our DFT code, in a cell that a learned potential had quenched. A defect's structure is a minimum from a search about one site. It needn't be the lowest there, nor its charge the stable one. The cell has one defect for about 100 O, and a uniform background cancels any charge. Its O are matched to the perfect film's by the least movement, which also names any vacant site, and a distance from the defect is from the nearest of that site and its H. r²SCAN and LAK are meta-GGAs, and HSE06 is a screened hybrid. A quadrupole coupling, as NMR sees it, is C_Q = eQV_zz/h, where V_zz is the largest principal value in size of the electric field gradient at the nucleus, with the atoms at rest and no spin. η is that tensor's asymmetry, from 0 to 1, and near 1 the sign of C_Q means little. Q is 2.85783 for ²H, −25.58 for ¹⁷O, 772 for ¹¹⁵In, 107 for ⁷¹Ga and 122 for ⁶⁷Zn, in mb (Pyykkö, Mol. Phys. 116, 1328, 2018), the last good to 8%. The cores are frozen, so their polarisation is left out. The atoms described are any H, any hydroxyl's O, the nearest metal to any H on metal and, where electrons are trapped, the nearby metal or pair of metals whose spheres gain most s electrons in r²SCAN. Beside an H, those must also match the metals that hold the electrons in our DFT code. If that leaves no O or no metal, the most changed one is added, which is that within 4 Å whose 1s level the defect moves most, up or down. In, Ga and Zn count as bonded to O within 2.65, 2.35 and 2.5 Å, and to H within 2.45, 2.2 and 2.25, and H to O within 1.3.", "film's_making": "The film is modelled by 6 cubic, periodic and stoichiometric cells of 150 atoms, with no surface and no hydrogen of their own. A learned potential cooled each from a melt, at 30 K/ps from 1,900 to 700 K, at no pressure. Most compositions were cooled more slowly, but those like this one then tend to crystallise. 2 more of this film's cells were dropped for beginning to crystallise. r²SCAN relaxed the cells to zero pressure, though a cube keeps a shear stress of about 1 GPa, and aged them: it put a vacancy (neutral, and +2) or a proton at each O, or a hydride beside each metal atom, relaxed, undid that and relaxed again, and kept any form that was over 0.04 eV lower with no O–O or metal–metal bond. A wider search can still find lower ones. A sputtered or ALD film isn't made so, and its structure may differ.", "known_errors": "Against PySCF's r²SCAN with all electrons in 11 small molecules, the gradients at In, Ga and Zn were on average 10 to 12% too small with the usual potentials, and 2 to 4% with semicore ones, which free the next s and p shells. With either they were about 4% too small at O, and 3% too large at H. In four cells of amorphous InGaZnO₄, semicore potentials raised In's by 10%, Ga's by 9% and Zn's by 4%. No value here is corrected for that. In five defects' cells with the usual potentials, a cutoff of 600 eV or four k-points moved an element's in r²SCAN by under 1% on average. No larger cell was tried, and no second code has repeated a film.", "lab_check": "Against seven measured couplings of Zn, Ga and O in crystalline oxides and hydroxides, r²SCAN's median miss was 20%, which misses our bar of 15%, LAK's 20% and HSE06's 18%. r²SCAN's were 20 to 26% too small at three Ga, 43% at the one Zn, and up to 17% too large at three O. With semicore potentials, which we tried afterwards, its median miss was 18%. We found none at In or H, or in a film.", "series": "Quadrupole couplings: added H atoms in amorphous In–Zn oxide (In:Zn = 1:5)", "cell": {"name": "cell 5, site 98", "atoms_with_no_defect": "In12 Zn60 O78", "side_Å": 12.18, "film's_density_g/cm³": 5.92}, "charge": "+1", "hydrogen_is": "a hydroxyl", "atoms_within_4_Å_of_the_defect_or_described_below,_by_their_numbers_in_this_cell,_xyz_in_Å": "H 150: 0.00 0.00 0.00; O 125: 0.21 -0.70 0.70; O 120: -0.06 1.21 -0.97; Zn 52: -1.03 -2.10 0.19; Zn 40: 2.38 0.25 0.29; Zn 20: -0.27 0.06 2.45; Zn 65: 0.02 2.57 0.44; O 78: 2.27 -0.36 -1.54; O 138: 0.50 1.92 2.23; O 79: -0.58 -2.29 -1.84; Zn 33: 1.41 -2.21 -1.61; In 3: 1.08 1.11 -2.77; In 11: -1.94 1.79 -1.80; O 89: -2.23 0.31 2.50; O 143: -1.95 2.93 0.31; O 98: -2.97 -1.94 0.14; O 93: 2.17 -2.92 0.10; O 121: 3.03 2.16 0.35; Zn 47: -3.51 -0.42 1.21; O 106: 3.24 -0.60 1.85; Zn 61: -3.40 -0.95 -1.50; O 91: -2.50 0.05 -2.97; O 101: -3.79 0.77 -0.47; Zn 68: -2.35 2.28 2.14", "nuclei": [{"nucleus": "²H of atom 150", "is": "a hydroxyl's H", "neighbours_(and_how_many_O_each_metal_has)": "nearest O at 1.014 and 1.55 Å; its O has Zn at 1.94 Å (4 O), Zn at 1.97 Å (4 O), Zn at 2.40 Å (4 O)", "C_Q_MHz": {"r²SCAN": 0.16, "LAK": 0.156, "HSE06": 0.16}, "η": {"r²SCAN": 0.07, "LAK": 0.08, "HSE06": 0.07}}, {"nucleus": "¹⁷O of atom 125", "is": "a hydroxyl's O", "neighbours_(and_how_many_O_each_metal_has)": "Zn at 1.94 Å (4 O), Zn at 1.97 Å (4 O), Zn at 2.40 Å (4 O); H at 1.014 Å", "from_the_defect_Å": 1.01, "in_the_perfect_film": "Zn at 1.92 Å (4 O), Zn at 1.94 Å (4 O), Zn at 2.04 Å (4 O), Zn at 2.11 Å (5 O)", "moved_from_there_Å": 0.56, "in_the_perfect_film_in_r²SCAN": {"C_Q_MHz": -2.35, "η": 0.43}, "C_Q_MHz": {"r²SCAN": 3.65, "LAK": 3.71, "HSE06": 3.7}, "η": {"r²SCAN": 0.85, "LAK": 0.97, "HSE06": 0.87}}, {"nucleus": "⁶⁷Zn of atom 40", "is": "the most changed metal within 4 Å", "neighbours": "O at 1.93, 1.98, 2.02 and 2.40 Å; nearest metal Zn at 2.98 Å", "from_the_defect_Å": 2.41, "in_the_perfect_film": "O at 1.98, 2.11, 2.14, 2.23 and 2.23 Å; nearest metal Zn at 2.81 Å", "moved_from_there_Å": 0.55, "in_the_perfect_film_in_r²SCAN": {"C_Q_MHz": 13.5, "η": 0.26}, "C_Q_MHz": {"r²SCAN": 31.7, "LAK": 32.7, "HSE06": 32.2}, "η": {"r²SCAN": 0.65, "LAK": 0.64, "HSE06": 0.67}}], "other_atoms_within_4_Å": {"columns": "the atom (and its neighbours), its distance from the defect in Å, C_Q in MHz in the perfect film in r²SCAN, the same here in r²SCAN, LAK and HSE06, and η here in r²SCAN", "rows": ["O 120 (In2Zn, was In2Zn2) 1.55 4.24 2.84 2.64 2.99 0.20", "Zn 52 (4 O) 2.35 -23.5 20.0 20.4 20.7 0.89", "Zn 20 (4 O) 2.47 10.5 -12.3 -12.4 -12.6 0.91", "Zn 65 (4 O) 2.60 12.3 12.7 12.9 13.0 0.93", "O 78 (InZn3) 2.77 -1.92 2.02 1.86 2.13 0.48", "O 138 (Zn4) 2.98 2.45 2.63 2.48 2.73 0.44", "O 79 (In2Zn2) 2.99 -2.67 -2.35 -2.20 -2.48 0.90", "Zn 33 (4 O) 3.07 7.2 10.0 10.2 10.1 0.57", "In 3 (5 O) 3.17 -180 -172 -170 -184 0.51", "In 11 (6 O) 3.20 -184 -242 -240 -256 0.07", "O 89 (Zn4) 3.36 2.14 -2.04 -1.97 -2.08 0.93", "O 143 (In2Zn3) 3.53 1.08 1.16 1.09 1.25 0.92", "O 98 (Zn4) 3.55 -0.97 -1.16 -1.13 -1.18 0.10", "O 93 (Zn4) 3.63 -1.61 -2.08 -1.96 -2.14 0.41", "O 121 (Zn4) 3.74 -3.44 -3.44 -3.28 -3.56 0.72", "Zn 47 (4 O) 3.74 14.7 15.5 15.8 15.9 0.64", "O 106 (InZn3) 3.78 1.86 1.59 1.55 1.65 0.79", "Zn 61 (4 O) 3.83 23.1 24.3 24.8 24.6 0.12", "O 91 (In2Zn2) 3.89 2.24 2.31 2.18 2.44 0.05", "O 101 (In2Zn3) 3.89 -0.98 -1.00 -0.98 -1.06 0.65", "Zn 68 (4 O) 3.91 -17.8 -18.9 -19.3 -19.8 0.72"]}, "run_times": ["r²SCAN ground state, with core levels and field gradients, in VASP, 2 runs (150 to 151 atoms): 323 to 380 s each on 16 vCPUs (AMD EPYC, Intel Xeon).", "LAK ground state, with core levels and field gradients, in VASP (151 atoms): 358 s on 16 vCPUs (AMD EPYC).", "HSE06 ground state, with core levels and field gradients, in VASP (151 atoms): 1,951 s on 16 vCPUs (AMD EPYC)."]}